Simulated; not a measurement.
{"formula": "Y4RuBi", "space_group": "C2/c", "property": "relaxed structure and formation energy", "method": {"name": "r²SCAN", "program": "our DFT code", "known_error": "On alloys and other crystals with few anions or none in our tests, it missed measured formation enthalpies by 0.05 eV per atom and volumes by 1.5% on average. Its competing phases and elements may have used any of our builds. Put on one zero, their energies agreed within 0.13 meV per atom in nine of ten, but about one magnetic run in fifty ended in another state."}, "notes": ["A learned potential took the relaxation's first steps, and DFT finished it. No distortion of lower symmetry was looked for, except any that an order of spins or orbitals brings, so the crystal may be unstable against one.", "The values with spin–orbit coupling rest on a further run, with no atom moved and the spins started along c. All the others leave it out. In our tests on six compounds, our DFT code and VASP differed by 0.01 eV per atom on average in the coupling's effect on the formation energy.", "The hull is built from a list of measured and predicted phases of these elements, in the same method. Most of those were relaxed by a learned potential and then loosely by DFT, which in a few left the potential's cell as it was.", "In our tests the cohesive energies of 22 transition metals missed by 0.4 eV per atom on average, and a compound carries its elements' errors in proportion.", "Without spin–orbit coupling, which lowers free atoms of Tl, Pb, Bi and Po, the cohesive energy is too high.", "The states at the Fermi level are averaged over about 0.1 eV.", "A label such as Y1 counts that element's sites, in the structure's order.", "The formation energy is relative to hcp Y (ferromagnetic in r²SCAN, unlike the real metal; the moments lower that metal by about 40 meV per Y atom), hcp Ru and rhombohedral Bi.", "Our list of phases has no other structure of this formula, so none was compared."], "caution": "Some of these results are doubtful; see the notes after them.", "values": {"formation_energy_eV_per_atom": -0.541, "energy_above_hull_meV_per_atom": 50, "cohesive_energy_eV_per_atom": 4.72, "band_gap_eV": 0.0, "states_at_fermi_level_per_eV_per_atom": 0.77, "unenhanced_sommerfeld_coefficient_mJ_per_K2_per_mol_of_atoms": 1.81, "density_g_per_cm3": 6.42, "volume_Å3_per_atom": 28.69, "magnetic_order": "ferromagnetic", "kind_of_order_is_decided_in_this_method": false, "net_moment_μB_per_formula_unit": 0.33, "formation_energy_with_spin_orbit_eV_per_atom": -0.527, "band_gap_with_spin_orbit_eV": 0.0, "states_at_fermi_level_with_spin_orbit_per_eV_per_atom": 0.78, "dimensions_of_bonding": 3, "is_polar": false, "nearest_neighbours_Å": {"Y–Ru": 2.85, "Y–Bi": 3.24}, "neighbours": {"Y1": "2 Ru at 2.89 and 2.91 Å (65° apart), 2 Bi at 3.28 and 3.29 Å and 7 Y at 3.41 to 3.74 Å", "Y2": "2 Ru at 2.85 and 2.93 Å (65° apart), 3 Bi (1 at 3.24, 1 at 3.45 and 1 at 3.97 Å) and 8 Y at 3.41 to 3.86 Å", "Ru": "8 Y at 2.85 to 2.93 Å and 2 Ru at 3.12 Å", "Bi": "10 Y (8 at 3.24 to 3.45 and 2 at 3.97 Å)"}, "lowest_mixture_of_other_formulas": [{"formula": "Y5RuBi2", "space_group": "Pnma", "share_of_atoms": 0.667, "formation_energy_eV_per_atom": -0.74, "structure_is_by_analogy": true}, {"formula": "Y3Ru", "space_group": "Pnma", "share_of_atoms": 0.333, "formation_energy_eV_per_atom": -0.293, "structure_is_from": "the Materials Project"}], "energy_above_that_mixture_meV_per_atom": 50}, "structure": {"cell": {"a": 9.063, "b": 13.478, "c": 6.239, "beta": 115.37}, "sites": [["Y", "8f", 0.109, 0.1689, 0.0698], ["Y", "8f", 0.2256, 0.4306, 0.3414], ["Ru", "4e", 0, 0.0002, 0.25], ["Bi", "4e", 0, 0.627, 0.25]], "relaxed_in": "r²SCAN", "before_relaxation": {"source": "a calculated one from the Alexandria database", "space_group": "C2/c", "cell": {"a": 9.034, "b": 13.461, "c": 6.206, "beta": 113.92}, "sites": [["Y", "8f", 0.109, 0.1679, 0.0678], ["Y", "8f", 0.2234, 0.4287, 0.3465], ["Ru", "4e", 0, 0, 0.25], ["Bi", "4e", 0, 0.6274, 0.25]]}}, "notes_on_the_results": {"notes": ["The magnetic order is undecided, since no order with opposed spins was tried. DFT often gives a metal weak moments that the real one lacks, so this one's may not be real."]}, "run_times": {"relaxation_and_ground_state": ["The learned potential PET-MAD, first guess at the structure, which DFT may not use (12 atoms): 15 s on 4 vCPUs (AMD EPYC).", "Our DFT code, r²SCAN single point, 2 runs (12 atoms): 19 s (96 k-points, light settings) and 73 s (36 k-points, spin-polarised) on 4 vCPUs (AMD EPYC).", "Our DFT code, r²SCAN single point, 4 runs (12 atoms): from 15 s (288 k-points) to 79 s (288 k-points, spin-polarised) on 16 vCPUs (AMD EPYC), summing to 3.0 min.", "Our DFT code, r²SCAN relaxation, 2 runs (12 atoms, 120 k-points): 15 s (5 steps) and 2.4 min (spin-polarised, 7 steps) on 16 vCPUs (AMD EPYC).", "Our DFT code, r²SCAN single point with band energies (12 atoms, 288 k-points, bands at 219 k-points, spin-polarised): 88 s on 16 vCPUs (AMD EPYC).", "Our DFT code, r²SCAN single point with density of states (12 atoms, 75 k-points, 600-point k-mesh for the density of states, spin-polarised): 38 s on 16 vCPUs (AMD EPYC).", "Our DFT code, r²SCAN+SOC single point with density of states (12 atoms, 75 k-points, 600-point k-mesh for the density of states): 2.4 min on 16 vCPUs (AMD EPYC).", "Together these used 2.8 vCPU-hours."]}}